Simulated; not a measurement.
{"formula": "Sc2CoPt", "space_group": "Fm-3m", "property": "optical response and colour of a metal", "method": {"name": "r²SCAN", "program": "dft", "known_error": "In our tests on 21 metals, its reflectance near 633 nm missed the measured one by 4 percentage points in the median, but by 19 to 28 in copper, TiN and AuAl₂, and in an earlier test by 38 in VN."}, "notes": ["The spectrum is that of independent particles, without local fields or spin–orbit coupling. The free electrons' damping isn't calculated, but taken as 0.1 eV. The transitions between bands are smeared by 0.1 eV, and their lifetimes, which would smooth peaks and dips, are left out.", "A reflectance is a flat surface's at normal incidence, and the colour is that of its mirror reflection in daylight. They and ε are means over polarisations. The film is free-standing and has that mean ε, and the sunlight is AM1.5G. The sphere is far smaller than the wavelength, and a value for a range is a mean over photon energy.", "These are the figures of the magnetic order that is given, and can change much with that order. The plasma energy and colour can be far off if the moments are false.", "The lowest plasmon is taken as the first energy at which ε₁ rises through zero with an ε₂ under 2, or under 5 if that zero is sharp. The strongest peak of energy loss can lie far higher. Over 8 eV ε₁ often grazes zero, so the plasmon can be many eV wide, and another zero could have counted. Its energy hasn't been tested against measurement.", "The remaining notes are on the crystal's structure and ground state.", "r²SCAN can give a metal moments that are too large, or that the real one lacks, and can choose the wrong order."], "values": {"unscreened_plasma_energy_of_free_electrons_eV": 4.3, "lowest_plasmon_eV": 12.26, "interband_onset_eV": null, "reflectance_percent": {"450 nm": 38, "550 nm": 47, "633 nm": 52, "650 nm": 53}, "permittivity_at_633_nm": {"ε1": -1.2, "ε2": 16}, "interband_ε2": {"0.5 eV": 55, "0.75 eV": 28, "1 eV": 18, "1.25 eV": 16, "1.5 eV": 17, "2 eV": 16, "3 eV": 9.3, "5 eV": 11}, "plasmonic_quality_−ε1/ε2_at_633_nm": 0.07, "colour_CIELAB": {"L*": 74, "a*": 0, "b*": 9, "C*": 9}, "sunlight_absorbed_by_an_opaque_piece_percent": 48, "daylight_through_a_10_nm_film_percent": 32, "absorption_of_a_small_sphere_in_water_um2_per_um3": {"400 to 700 nm": 19, "700 to 1350 nm": 7.1}, "mean_interband_ε2_from_800_to_2500_nm": 24}, "structure": {"cell": {"a": 6.456}, "sites": [["Sc", "8c", 0.25, 0.25, 0.25], ["Co", "4a", 0, 0, 0], ["Pt", "4b", 0.5, 0.5, 0.5]], "relaxed_in": "r²SCAN", "starting_structure": "a calculated one from the Materials Project"}, "ground_state": {"method": "r²SCAN", "program": "dft", "energy_above_hull_meV_per_atom": 0, "magnetic_order": "ferromagnetic"}, "notes_on_the_results": {"notes": ["The mean ε₁ first rises through zero at 1.27 eV, but with an ε₂ of 17 that is too damped to count as a plasmon. The lowest zero that is sharp, or has little loss, is the plasmon at 12.26 eV.", "Up to 8 eV, the mean ε₂ of the transitions between bands has local peaks of 22 at 1.7 eV and 14 at 4.4 eV. It is already over 1 at 0.3 eV, the lowest energy that is looked at, so no onset is given. A clear window, in which it stays under 1 just above the plasmon, is looked for only where the plasmon lies under 5 eV.", "Between 0.5 and 5 eV, a small sphere of it in water absorbs with its most prominent peak at 3.56 eV, where its cross-section for each volume is 27 μm² per μm³ and ε is 3.1 + 9.5i. By 5 eV that cross-section has risen further, to 49. The sphere's plasmon needs ε₁ near −3.5 and a small ε₂."]}, "run_times": {"this_property": ["r²SCAN single point with independent-particle optics (4 atoms, 3,456 k-points, 71 bands, k·p interpolation between the k-points, spin-polarised): 68 s on 4 vCPUs (Intel Xeon)."]}}